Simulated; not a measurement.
{"formula": "Sr2AuSn", "space_group": "P4/mmm", "property": "Bader charges", "method": {"name": "r²SCAN, with Bader's analysis of the density", "program": "our DFT code", "known_error": "In our tests on over 100 crystals, our DFT code's and VASP's mean charges of an element differed by 0.01 e in the median, and by about 0.3 e at most, in perchlorates, where our DFT code's match a calculation with all the electrons."}, "notes": ["A Bader charge is not an oxidation state: in a salt it's usually smaller, and in an alloy it also counts how the atoms share the space.", "Our own script averages the atoms' charges, and gives any maximum of the density on a bond between two like atoms of a non-metal or metalloid to those atoms.", "Electrons between the atoms, as in an electride, count as an atom's unless the density has a maximum there.", "The values leave out spin–orbit coupling."], "structure": {"cell": {"a": 3.799, "c": 8.353}, "sites": [["Sr", "2g", 0, 0, 0.2322], ["Au", "1c", 0.5, 0.5, 0], ["Sn", "1d", 0.5, 0.5, 0.5]], "relaxed_in": "r²SCAN", "starting_structure": "a calculated one from the Alexandria database"}, "values": {"mean_charges_e": {"Sr": 1.34, "Au": -1.34, "Sn": -1.33}, "mean_basin_volumes_Å3": {"Sr": 20.2, "Au": 36.5, "Sn": 43.5}}, "ground_state": {"method": "r²SCAN", "program": "our DFT code", "energy_above_hull_meV_per_atom": 72, "magnetic_order": "none"}, "run_times": {"this_property": ["Our DFT code, r²SCAN single point with Bader charges (4 atoms, 1,800 k-points): 15 s on 4 vCPUs (AMD EPYC)."]}}